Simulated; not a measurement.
{"formula": "Ti2MoSi2", "space_group": "P4/mbm", "property": "relaxed structure and formation energy", "method": {"name": "r²SCAN", "program": "dft", "known_error": "On alloys and other crystals with few anions or none in our tests, it missed measured formation enthalpies by 0.05 eV per atom and volumes by 1.5% on average. Its competing phases and elements may have used one too. Put on one zero, their energies agreed within 0.13 meV per atom in nine of ten, but about one magnetic run in fifty ended in another state."}, "notes": ["A learned potential took the relaxation's first steps, and DFT finished it. No distortion of lower symmetry was looked for, except any that an order of spins or orbitals brings, so the crystal may be unstable against one.", "The hull is built from a list of measured and predicted phases of these elements, in the same method. Most of those were relaxed by a learned potential and then loosely by DFT, which in a few left the potential's cell as it was.", "In our tests the cohesive energies of 22 transition metals missed by 0.4 eV per atom on average, and a compound carries its elements' errors in proportion.", "The states at the Fermi level are averaged over about 0.1 eV.", "The formation energy is relative to ω-Ti (lower in r²SCAN than its usual form), bcc Mo and diamond Si.", "Our list of phases has no other structure of this formula, so none was compared."], "structure": {"cell": {"a": 6.514, "c": 3.474}, "sites": [["Ti", "4g", 0.1722, 0.6722, 0], ["Mo", "2b", 0, 0, 0.5], ["Si", "4h", 0.3716, 0.8716, 0.5]], "relaxed_in": "r²SCAN", "before_relaxation": {"source": "a calculated one from the Alexandria database", "space_group": "P4/mbm", "cell": {"a": 6.536, "c": 3.482}, "sites": [["Ti", "4g", 0.172, 0.672, 0], ["Mo", "2b", 0, 0, 0.5], ["Si", "4h", 0.3713, 0.8713, 0.5]]}}, "values": {"formation_energy_eV_per_atom": -0.751, "energy_above_hull_meV_per_atom": 0, "cohesive_energy_eV_per_atom": 5.62, "band_gap_eV": 0.0, "states_at_fermi_level_per_eV_per_atom": 0.33, "unenhanced_sommerfeld_coefficient_mJ_per_K2_per_mol_of_atoms": 0.77, "density_g_per_cm3": 5.58, "volume_Å3_per_atom": 14.74, "magnetic_order": "none", "dimensions_of_bonding": 3, "is_polar": false, "nearest_neighbours_Å": {"Si–Si": 2.37, "Ti–Si": 2.53, "Mo–Si": 2.56}, "neighbours": {"Ti": "6 Si (2 at 2.53 and 4 at 2.63 Å), 4 Mo at 2.97 Å and 7 Ti (1 at 3.17, 4 at 3.41 and 2 at 3.47 Å)", "Mo": "4 Si at 2.56 Å and 8 Ti at 2.97 Å [distorted cuboctahedron]", "Si": "1 Si at 2.37 Å, 6 Ti (2 at 2.53 and 4 at 2.63 Å) and 2 Mo at 2.56 Å"}, "shortest_distances_of_other_pairs_Å": {"Mo–Mo": 3.47}, "lowest_mixture_of_other_formulas": [{"formula": "Ti4MoSi3", "space_group": "P-31m", "share_of_atoms": 0.457, "formation_energy_eV_per_atom": -0.789, "structure_is_from": "our own calculations"}, {"formula": "Ti4Mo2Si5", "space_group": "Ibam", "share_of_atoms": 0.314, "formation_energy_eV_per_atom": -0.719, "structure_is_from": "OQMD"}, {"formula": "Ti2Mo3Si3", "space_group": "Ibam", "share_of_atoms": 0.229, "formation_energy_eV_per_atom": -0.618, "structure_is_by_analogy": true}], "energy_above_that_mixture_meV_per_atom": -24}, "notes_on_the_results": {"notes": ["The relaxed crystal is itself among the listed phases, one from Alexandria.", "No lower state came from starting with parallel or opposed spins."]}, "run_times": {"relaxation_and_ground_state": ["The learned potential PET-MAD, first guess at the structure, which DFT may not use (10 atoms): 14 s on 4 vCPUs (AMD EPYC).", "r²SCAN single point, 10 runs: from 6 s (10 atoms, 250 k-points, light settings) to 36 s (20 atoms, 108 k-points, spin-polarised, light settings) on 4 vCPUs (AMD EPYC), summing to 2.4 min.", "r²SCAN single point, 2 runs (20 atoms, spin-polarised, light settings): 11 s (5×5×5 k-mesh) and 13 s (108 k-points) on 16 vCPUs (AMD EPYC).", "r²SCAN relaxation (10 atoms, 252 k-points, 5 steps): 16 s on 4 vCPUs (AMD EPYC).", "r²SCAN single point with band energies (10 atoms, 300 k-points, bands at 158 k-points): 9 s on 16 vCPUs (AMD EPYC).", "Together these used 21 vCPU-minutes."]}}